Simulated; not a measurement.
{"formula": "Mn2FeRh", "space_group": "I-4m2", "property": "magnetic ground state among collinear orders", "method": {"name": "r²SCAN", "program": "dft", "known_error": "On metals of V to Ni other than oxides and halides in our tests, it told rightly whether a magnet has a net moment or is an antiferromagnet in 82 of 96, made strong magnets' net moments 14% too large on average, and gave moments to 13 of 22 that have no magnetic order. Its competing phases and elements may have used any of our builds. Put on one zero, their energies agreed within 0.13 meV per atom in nine of ten, but about one magnetic run in fifty ended in another state."}, "notes": ["The moments are spins alone, and a site's is that within a sphere whose radius is about 0.4 of its atom's shortest bond.", "A label such as Mn1 counts that element's sites, in the structure's order.", "Moments that are too large can reverse the polarisation's sign, as they do in iron.", "r²SCAN puts the magnetic metals Cr, Fe and Co too low in energy beside many of their compounds, so one that has been made can seem unstable, most of all where that element is among its competing phases.", "In our tests r²SCAN made most magnetic metals' net moments too large, a few by over half. A weak moment can be several times too large, and even a large one may not be real.", "r²SCAN's large moments on Mn made several metals' volumes over 5% too large in our tests."], "caution": "Some of these results are doubtful; see the notes after them.", "structure": {"cell": {"a": 3.823, "c": 7.409}, "sites": [["Mn", "2a", 0, 0, 0], ["Mn", "2c", 0, 0.5, 0.25], ["Fe", "2b", 0, 0, 0.5], ["Rh", "2d", 0, 0.5, 0.75]], "relaxed_in": "r²SCAN", "starting_structure": "a calculated one from the Alexandria database"}, "values": {"magnetic_order": "ferrimagnetic", "kind_of_order_is_decided_in_this_method": true, "net_moment_μB_per_formula_unit": 3.26, "magnetisation_T": 0.7, "site_moments_μB": {"Mn1": -3.74, "Mn2": 3.7, "Fe": 3.08, "Rh": 0.35}, "spin_polarisation_at_fermi_level_percent": -18, "list_of_orders": [{"order": "the ground state's order (spins opposed in all of the Mn1–Mn2 pairs at 2.66 Å, none of the Fe–Mn2 pairs at 2.66 Å and all of the Fe–Mn1 pairs at 2.70 Å)", "energy_meV_per_magnetic_atom": -268}, {"order": "spins opposed in all of the Mn1–Mn2 pairs at 2.66 Å, all of the Fe–Mn2 pairs at 2.66 Å and none of the Fe–Mn1 pairs at 2.70 Å", "energy_meV_per_magnetic_atom": -244}, {"order": "spins opposed in half of the Mn1–Mn2 pairs at 2.66 Å, half of the Fe–Mn2 pairs at 2.66 Å and none of the Fe–Mn1 pairs at 2.70 Å", "energy_meV_per_magnetic_atom": -129}, {"order": "Fe opposed to Mn (spins opposed in none of the Mn1–Mn2 pairs at 2.66 Å, all of the Fe–Mn2 pairs at 2.66 Å and all of the Fe–Mn1 pairs at 2.70 Å)", "energy_meV_per_magnetic_atom": -99}, {"order": "parallel spins", "energy_meV_per_magnetic_atom": 0}]}, "ground_state": {"method": "r²SCAN", "program": "dft", "energy_above_hull_meV_per_atom": 98}, "notes_on_the_results": {"notes": ["By their coarse meshes of k-points, the list's energies can be several meV off.", "The polarisation is averaged over about 0.1 eV, and is negative since it favours the minority spin.", "Spins are opposed in all of the Mn1–Mn2 pairs at 2.66 Å and in all of the Fe–Mn1 pairs at 2.70 Å.", "This is the lowest state found from 17 collinear starts. The list's distances and energies, per Mn or Fe atom, are from rougher runs with fewer k-points, on one structure close to the final one. With the two compared states relaxed and with the full k-points, this state lies 167 meV per Mn or Fe atom below parallel spins. The list leaves out further states, from −122 up."]}}